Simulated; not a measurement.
{"formula": "Hf2Pd", "space_group": "I4/mmm", "property": "orbital make-up of the electronic states", "method": {"name": "r²SCAN, with Löwdin's projections of the states", "program": "our DFT code", "known_error": "In our tests on 61 crystals, our DFT code and VASP agreed within 0.05 eV on a centre and 1 point on a share nine times in ten, but another choice of orbitals often changes a share by 10 to 60% of itself, and typically moves a centre by 0.1 eV, or by 0.3 for an early metal's d and 0.7 for a metal's p."}, "notes": ["Our DFT code projects the states on free atoms' orbitals, made orthogonal by Löwdin's method, and our own script averages over energy, so counts and shares are approximate.", "A shell's centre is the mean energy of the middle 80% of its filled states, over all its element's atoms, and its marks are the means around their 10% and 90% points. Its count includes its share of the bonds, so a formally empty shell has one too.", "Energies are from the Fermi level, and states are counted down to −12 eV, or −17 for Hf 5d. A shell may have gaps between its marks, so its centre is a mean and needn't be a level. Weight in a distant band can pull a mark far out, and the centre too.", "Densities of states are of both spins, and are converged to about 5%, except beside narrow peaks and in dips. Those at the Fermi level are averaged over about 0.1 eV, so beside a steep edge they take in its tail.", "The rest of the states lies in shells that aren't named, such as most elements' outer s, or in no orbital, as between the atoms. Most metals' empty p shells aren't projected on, so their neighbours' counts and shares take in part of that weight.", "These states are calculated without spin–orbit coupling, which would split Hf 5d."], "structure": {"cell": {"a": 3.267, "c": 10.831}, "sites": [["Hf", "4e", 0, 0, 0.3419], ["Pd", "2a", 0, 0, 0]], "relaxed_in": "r²SCAN", "starting_structure": "a measured one from the Crystallography Open Database"}, "values": {"filled_shells": {"Hf 5d": {"electrons_per_atom": 3.0, "centre_eV": -1.87, "lower_mark_eV": -4.5, "upper_mark_eV": -0.4}, "Pd 4d": {"electrons_per_atom": 9.2, "centre_eV": -3.92, "lower_mark_eV": -4.8, "upper_mark_eV": -2.3}}, "states_at_the_fermi_level_per_eV_per_atom": 0.58, "mean_states_per_eV_per_atom_in_ranges_from_the_fermi_level": {"−1.5 to 0 eV": 0.96, "−0.3 to 0 eV": 0.67, "0 to 0.3 eV": 0.6, "0 to 1.5 eV": 0.72}, "shares_at_the_fermi_level_percent": {"Hf 5d": 69, "Pd 4d": 12, "the rest": 19}, "states_at_the_fermi_level_per_eV_per_atom_of_its_element": {"Hf 5d": 0.6, "Pd 4d": 0.21}}, "ground_state": {"method": "r²SCAN", "program": "our DFT code", "energy_above_hull_meV_per_atom": 0, "magnetic_order": "none"}, "notes_on_the_results": {"notes": ["Within 1.5 eV of the Fermi level the density of states, per eV and atom and averaged over about 0.1 eV, is highest (2.12) at −0.90 eV. It stays above half of that from −1.13 to −0.73 eV. Within 1.5 eV of the Fermi level it is lowest (0.35) at +0.65 eV."]}, "run_times": {"this_property": ["Our DFT code, r²SCAN single point with density of states (3 atoms, 11×11×11 k-mesh, 21×21×21 k-mesh for the density of states): 17 s on 4 vCPUs (AMD EPYC)."]}}